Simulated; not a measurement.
{"formula": "Bi2OF4", "space_group": "C2/c", "property": "band gap under pressure", "method": {"name": "r²SCAN, from cells of slightly less and more volume with the shape and atoms relaxed, at 0 K", "program": "dft", "known_error": "In our tests of r²SCAN on nine mostly stiff crystals without moments, the gap's dE/d ln V was on average 1.0 eV from the measured one and its dE/dP 7 meV per GPa, though a soft crystal's error per GPa can be many times that."}, "notes": ["The slopes leave out spin–orbit coupling, which can change them.", "The remaining notes are on the crystal's structure and ground state.", "With spin–orbit coupling a gap in r²SCAN is usually too narrow, so it needn't be nearer the real one than the gap without."], "caution": "Some of these results are doubtful; see the notes after them.", "structure": {"cell": {"a": 13.236, "b": 5.98, "c": 5.488, "beta": 115.07}, "sites": [["Bi", "8f", 0.1086, 0.2186, 0.1437], ["O", "4e", 0, 0.9817, 0.25], ["F", "8f", 0.0765, 0.3597, 0.5109], ["F", "8f", 0.2246, -0.013, 1.0075]], "relaxed_in": "r²SCAN", "starting_structure": "a calculated one from the Materials Project"}, "values": {"gap_slope_with_pressure_meV_per_GPa": null, "gap_slope_with_log_volume_eV": -1.17, "least_direct_gap_slope_with_log_volume_eV": -0.87, "hydrostatic_bulk_modulus_GPa": null}, "ground_state": {"method": "r²SCAN", "program": "dft", "energy_above_hull_meV_per_atom": 0, "band_gap_eV": 4.88, "band_gap_with_spin_orbit_eV": 4.13, "magnetic_order": "none"}, "notes_on_the_results": {"notes": ["With 2% less and more volume (steps of 0.02 in ln V), and the shape and atoms relaxed, the pressure changes by +1.15 and −0.97 GPa, which is a bulk modulus of 52.9 GPa. Each 1% of volume changes a by 0.46%, b by 0.26% and c by 0.33%, and the angles too. Since layers, chains and molecules are too easily squeezed without dispersion forces, that modulus can't be trusted, and nor can a slope per GPa, so neither counts as a result.", "The r²SCAN gap changes by +23 meV when squeezed and by −24 meV when stretched, so dE/d ln V is −1.17 eV and dE/dP is 22.2 meV per GPa.", "The least direct gap changes by +18 meV when squeezed and by −17 meV when stretched, so its dE/d ln V is −0.87 eV and its dE/dP is 16.4 meV per GPa.", "A slope of under 1 eV in the volume is within the method's error, so even its sign is unsure.", "The remaining notes are on the crystal's structure and ground state.", "The crystal's relaxation moved far from the starting structure.", "Without spin–orbit coupling, a wide gap in r²SCAN of an oxide of Bi is typically within about 10% of the measured edge of absorption."]}, "run_times": {"this_property": ["r²SCAN relaxation in a fixed cell, 9 runs (14 atoms, 200 k-points): from 8 s (1 step) to 25 s (6 steps) on 16 vCPUs (AMD EPYC), summing to 2.7 min.", "r²SCAN single point with band energies, 3 runs (14 atoms, 48 k-points, bands at 49 k-points): 15 to 16 s each on 4 vCPUs (AMD EPYC), summing to 46 s.", "Together these used 46 vCPU-minutes."]}}